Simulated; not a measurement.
{"formula": "LiIn2NpCl6", "space_group": "C2/m", "property": "electric field gradients and quadrupole couplings", "method": {"name": "r²SCAN+U (U = 1 eV on Np)", "program": "dft", "known_error": "In our tests on 74 crystals, none a known magnet or with a U, 83 quadrupole couplings lay typically 10% from the measured ones, but small ones can be far off, and in four salts with nearly degenerate d orbitals Fe's Mössbauer splittings were mostly 1.6 to 3 times too large."}, "notes": ["The gradients are for atoms at rest. Vzz is the tensor's principal value of largest size. A coupling is the size of eQVzz/h, for the isotope's tabulated quadrupole moment Q (Stone, IAEA, INDC(NDS)-0833, 2021). A site's number counts its element's sites in the structure's order.", "Spin–orbit coupling is left out, which can move the gradients at and beside In and Np. In our tests it moved some heavy elements' by next to nothing, and Bi's in Bi₂Se₃ by over half.", "The gradients are those of the magnetic state, whose order, uneven filling of the orbitals or slight distortion can give a site a gradient or an asymmetry that the structure's symmetry forbids. Where it makes a site's atoms differ, the largest is given. An NQR line leaves out the hyperfine field of that order, which would split it.", "The remaining notes are on the crystal's structure and ground state.", "The ground state's moments on neptunium are the spins alone, without the orbital moments that spin–orbit coupling brings. The real moments on neptunium, and their order, may be quite different, or they may vanish.", "With spin–orbit coupling a gap in r²SCAN+U is usually too narrow, so it needn't be nearer the real one than the gap without.", "r²SCAN+U can choose the wrong magnetic order, or give one to a crystal that really has none."], "caution": "The crystal's structure or ground state is in some doubt; see the notes after the results.", "structure": {"cell": {"a": 12.573, "b": 7.377, "c": 7.486, "beta": 125.55}, "sites": [["Li", "2a", 0, 0, 0], ["In", "4i", 0.2538, 0, 0.7803], ["Np", "2d", 0, 0.5, 0.5], ["Cl", "4i", 0.2396, 0, 0.3265], ["Cl", "8j", 0.0519, 0.2425, 0.8067]], "relaxed_in": "r²SCAN+U (U = 1 eV on Np)", "starting_structure": "a calculated one from the Alexandria database"}, "values": {"sites": {"Li": {"Vzz_1e21_V_per_m2": -0.036, "asymmetry": 0.45, "isotope": "7Li", "quadrupole_coupling_size_MHz": 0.035, "highest_NQR_line_MHz": 0.018}, "In": {"Vzz_1e21_V_per_m2": -1.1, "asymmetry": 0.33, "isotope": "115In", "quadrupole_coupling_size_MHz": 20.6, "highest_NQR_line_MHz": 3.4}, "Np": {"Vzz_1e21_V_per_m2": null}, "Cl1": {"Vzz_1e21_V_per_m2": 2.61, "asymmetry": 0.06, "Vzz_axis": "at 15° to its shortest bond (to Li)", "isotope": "35Cl", "quadrupole_coupling_size_MHz": 5.15, "highest_NQR_line_MHz": 2.58}, "Cl2": {"Vzz_1e21_V_per_m2": 2.25, "asymmetry": 0.67, "Vzz_axis": "at 23° to its shortest bond (to Li)", "isotope": "35Cl", "quadrupole_coupling_size_MHz": 4.45, "highest_NQR_line_MHz": 2.38}}}, "ground_state": {"method": "r²SCAN+U", "program": "dft", "energy_above_hull_meV_per_atom": 52, "magnetic_order": "ferromagnetic", "kind_of_order_is_decided_in_this_method": false}, "notes_on_the_results": {"notes": ["In 10²¹ V/m², Vzz comes out as −7.47 (asymmetry 0.08) at Np. That isn't given as a value, since the f shell may be partly filled, and this calculation can't be relied on for which of its orbitals are filled.", "By Löwdin's projections, Cl1's p orbital along the axis of Vzz holds 1.81 electrons, and the two across it 1.85 each on average; Cl2's p orbital along the axis of Vzz holds 1.80 electrons, and the two across it 1.84 each on average. These counts move charge from anions to cations, so they compare only between sites with like neighbours, and to about 0.03 electron. In our tests an imbalance of under 0.2 electron followed the gradient poorly.", "The remaining notes are on the crystal's structure and ground state.", "The magnetic order is undecided, since the lowest states are too close to rank with confidence. The spins lie 7.3 Å or more apart and hardly couple, so they would be paramagnetic at all but the lowest temperatures.", "The gap depends on the order: in r²SCAN+U and on the same k-points, another state, with opposed spins and no net moment, has a gap that is 0.05 eV wider.", "The electrons with a U may settle in several states, and this is the lowest that a search found in this cell."]}, "run_times": {"this_property": ["r²SCAN+U single point with electric field gradients (10 atoms, 144 k-points, spin-polarised): 30 s on 16 vCPUs (Intel Xeon).", "r²SCAN+U single point (10 atoms, 144 k-points, spin-polarised): 23 s on 16 vCPUs (Intel Xeon).", "Together these used 14 vCPU-minutes."]}}